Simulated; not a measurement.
{"formula": "YWN3", "space_group": "P2_1/m", "property": "electronic permittivity and Born charges", "method": {"name": "HSE06 perturbation theory, with the ions held, on the structure from r²SCAN", "program": "dft", "known_error": "In our tests of HSE06 on 19 crystals without moments, the electronic permittivity was typically 2% from the measured one, and at worst 35% too low."}, "notes": ["The indices and the reflectance, at normal incidence, hold well below the gap and above the vibrations, and the polarisability is by Clausius and Mossotti's relation. A single permittivity is a mean over directions, and the single index and the reflectance follow from the mean electronic permittivity. The principal indices are listed lowest first, and the birefringence is their spread.", "Tensors have x along a and y in the plane of a and b, and a Born tensor is that of the atom at its site's listed position, with a row for each direction of the field. An element's sites are numbered in the structure's order.", "The structure's stability wasn't tested in HSE06.", "The values leave out spin–orbit coupling.", "The remaining notes are on the crystal's structure and ground state.", "The gap in r²SCAN is typically 20 to 30% too narrow, by our tests."], "caution": "The crystal's structure or ground state is in some doubt; see the notes after the results.", "values": {"electronic_permittivity": 6.13, "refractive_index": 2.48, "principal_refractive_indices": [2.319, 2.514, 2.589], "birefringence": 0.27, "reflectance_below_the_gap": 0.18, "electronic_polarisability_Å3_per_formula_unit": 11.8, "electronic_permittivity_tensor": [[5.54, 0, 0.36], [0, 6.7, 0], [0.36, 0, 6.15]], "born_charges_e": [{"site": "Y", "mean": 3.87, "tensor": [[4.61, 0, 0.09], [0, 3.58, 0], [0, 0, 3.42]]}, {"site": "W", "mean": 5.89, "tensor": [[3.88, 0, 0.8], [0, 7.62, 0], [1.07, 0, 6.16]]}, {"site": "N1", "mean": -3.34, "tensor": [[-4.04, 0, -1.97], [0, -2.59, 0], [-1.66, 0, -3.4]]}, {"site": "N2", "mean": -2.8, "tensor": [[-3.8, 0, 1.63], [0, -1.72, 0], [1.24, 0, -2.88]]}, {"site": "N3", "mean": -3.62, "tensor": [[-0.66, 0, -0.54], [0, -6.89, 0], [-0.66, 0, -3.3]]}]}, "structure": {"cell": {"a": 5.714, "b": 3.633, "c": 7.924, "beta": 108.28}, "sites": [["Y", "2e", 0.2015, 0.25, 0.3998], ["W", "2e", 0.3847, 0.25, 0.8197], ["N", "2e", 0.0728, 0.25, 0.6539], ["N", "2e", 0.5612, 0.25, 0.6637], ["N", "2e", 0.6324, 0.25, 0.0904]], "relaxed_in": "r²SCAN", "starting_structure": "a calculated one from the Materials Project"}, "ground_state": {"method": "r²SCAN", "program": "dft", "energy_above_hull_meV_per_atom": 36, "magnetic_order": "none"}, "notes_on_the_results": {"notes": ["The remaining notes are on the crystal's structure and ground state.", "The crystal lies 36 meV per atom above another structure of this formula, one from our own calculations in space group Pnma."]}, "run_times": {"this_property": ["HSE06 single point (10 atoms, 36 k-points): 10 s on 16 vCPUs (AMD EPYC).", "HSE06 DFPT permittivity and Born charges with their ground state (10 atoms, 36 k-points, further k-points of its own for the field's response): 93 s on 16 vCPUs (AMD EPYC).", "Together these used 27 vCPU-minutes."]}}